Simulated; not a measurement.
{"formula": "PuOF2", "space_group": "C2/c", "property": "magnetic ground state among collinear orders", "method": {"name": "r²SCAN", "program": "dft", "known_error": "On compounds of Ce, Yb and the actinides in our tests, it told rightly whether a magnet has a net moment or is an antiferromagnet in 29 of 41, and gave moments to 30 of 43 that have no magnetic order."}, "notes": ["The moments are spins alone, and a site's is that within a sphere whose radius is about 0.4 of its atom's shortest bond.", "The values with spin–orbit coupling rest on a further run, with no atom moved and the spins started along c. All the others leave it out. A small change in an actinide's spin doesn't show that the coupling matters little.", "A partly filled 5f shell has several states in r²SCAN, and a calculation can end in one that is up to 0.1 eV per atom above the lowest, with another gap and another ranking of the magnetic orders.", "The moments on plutonium are the spins alone, without the orbital moment, which opposes the spin and is usually as large or larger. The real moments on plutonium, and their order, may be quite different, or they may vanish.", "r²SCAN puts the filled 5f levels of plutonium too high and the empty ones too low, so the real gap may be much wider than r²SCAN's, as it was by 1.5 to 2 eV in our tests of three dioxides."], "caution": "Some of these results are doubtful; see the notes after them.", "values": {"magnetic_order": "ferromagnetic", "kind_of_order_is_decided_in_this_method": false, "net_moment_μB_per_formula_unit": 4.0, "magnetisation_T": 0.72, "site_moments_μB": {"Pu": 3.57, "O": -0.07}, "with_spin_orbit": {"sizes_of_spin_moments_μB": {"Pu": 3.41}, "net_spin_moment_μB_per_formula_unit": 3.85}, "without_it_on_the_same_k_points": {"sizes_of_spin_moments_μB": {"Pu": 3.57}, "net_spin_moment_μB_per_formula_unit": 4.0}, "list_of_orders": [{"order": "spins opposed in half of the Pu–Pu pairs at 3.56 Å, none at 3.82 Å and all at 4.26 Å", "energy_meV_per_magnetic_atom": -56}, {"order": "spins opposed in half of the Pu–Pu pairs at 3.56 Å, half at 3.82 Å and all at 4.26 Å", "energy_meV_per_magnetic_atom": -55}, {"order": "spins opposed in half of the Pu–Pu pairs at 3.56 Å, all at 3.82 Å and all at 4.26 Å", "energy_meV_per_magnetic_atom": -55}, {"order": "spins opposed in 3/4 of the Pu–Pu pairs at 3.56 Å, 3/4 at 3.82 Å and half at 4.26 Å", "energy_meV_per_magnetic_atom": -54}, {"order": "parallel spins", "energy_meV_per_magnetic_atom": 0}]}, "structure": {"cell": {"a": 7.12, "b": 9.195, "c": 4.257, "beta": 111.84}, "sites": [["Pu", "4e", 0, 0.1554, 0.25], ["O", "4e", 0, 0.9128, 0.25], ["F", "8f", 0.1622, 0.3569, 0.5636]], "relaxed_in": "r²SCAN", "starting_structure": "a calculated one from the Alexandria database"}, "ground_state": {"method": "r²SCAN", "program": "dft", "energy_above_hull_meV_per_atom": 86}, "notes_on_the_results": {"notes": ["By their coarse meshes of k-points, the list's energies can be several meV off.", "The magnetic order is undecided, since the states that were compared may fill their orbitals differently. The values are for the one that ends lowest. The pairs that O bridges at over 140° are Pu–O–Pu at 4.26 Å (147°).", "This is the lowest state found from 12 collinear starts. The list's distances and energies, per Pu, are from rougher runs with fewer k-points, on the structure relaxed from parallel spins. With the two compared states relaxed and with the full k-points, the best other state lies 32 meV per Pu higher. The list leaves out further states, from −52 up.", "The rougher runs and the final ones disagree by far more than their k-points explain, so they probably reached different fillings of the orbitals. So the differences from parallel spins in the list aren't couplings of the spins, and the order is in doubt."]}}